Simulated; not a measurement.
{"fragment": "HCOO", "formula": "CHO2", "covered_by": "hfac*, 3 in the cell, or 1.9 a nm²", "abbreviations": {"hfac": "hexafluoroacetylacetonate, C5HO2F6"}, "face": "Ir(111)", "about": "Part of a network of reactions for the thermal atomic layer deposition of Ir on itself. The slab was cut from the crystal at rev-vdW-DF2's lattice (a = 3.859 Å), and is 11.1 Å thick, with its lowest 67% of atoms held. In rev-vdW-DF2's tests of this slab with Cl, CO and an adatom, a finer k-mesh than the energies' moved an energy of adsorption by up to 0.02 eV (1.0%), a wider cell (where the site was the same) by 0.05 eV (2.3%), and more held layers by 0.06 eV (2.9%), where the percentages are of those energies' mean size.", "method": "Plane-wave PAW DFT in our DFT code. rev-vdW-DF2 made the structures and vibrations, from starts that learned potentials proposed, and r²SCAN+rVV10, optB88-vdW and RPBE are single points on those structures. optB88-vdW is close kin to rev-vdW-DF2, so their agreement shows little. RPBE has no dispersion, so it binds large fragments too weakly, to the slab and to each other. A star marks what is adsorbed. Energies are electronic, with no zero-point energy unless they say so. PET-MAD ran with D3 dispersion. The slab is Ir150, with its lowest 100 atoms held, in a cell of 1.61 nm² by 30 Å, with a dipole correction. Its k-mesh is 2×2 shifted for structures and 3×3 shifted for energies, which are extrapolated from a Gaussian smearing of 0.2 eV. Each energy had a search for lower electronic states. rev-vdW-DF2's also tested for a magnet, and the other methods have spin only where it found one. In a bond or a structure the slab's atoms are marked (s) and the layer's (l), and z is from the slab's highest atom under the layer alone. Atoms count as bonded within 1.22 times the sum of their covalent radii plus 0.1 Å, and hollows of different stacking aren't told apart. Wavenumbers are with the slab held still, so by the reduced mass the stretch of a bond to one of its atoms is too low, by up to about half where that atom is much the lighter. The layer is held still too, so the stretch of a heavy atom's bond to one of its light atoms can be several times too low. The layer's copies are spectators, and whatever the equation names is added to them. Every structure has that same count, which stay whole on the slab but are arranged anew, and its energy is taken against the layer alone, as its own search arranged it, which needn't be the lowest way. What is added can squeeze the spectators into the rest of a small cell, which can cost more than on a wide face at this coverage. Only a metal atom that is added, bare or in a complex, may bond to spectators, and not if one of its ligands is their like. Any other bond to one counts as another species, and so as another step. Whether such a layer would form, or last at a process's temperature, isn't tested here.", "the_layer_alone_in_rev-vdW-DF2": {"copies_by_their_bonds": {"C to 1 Ir (×2); O to 1 Ir (×2)": 3}}, "known_errors": ["Against 9 binding energies of H, O and small molecules on Ru, Rh and Ir, derived from measurements, the mean absolute error was 0.33 eV (29% of the mean size) in rev-vdW-DF2, 0.49 (43%) in r²SCAN+rVV10, 0.33 (29%) in optB88-vdW and 0.29 (25%) in RPBE. In rev-vdW-DF2, all of them were too strong. RPBE's error is mostly that of NH₃ and two alkanes, which it binds too weakly or not at all. In rev-vdW-DF2, 7 differences between them of over 0.2 eV (0.61 on average) were 25% off, and 100% had the right sign. So rev-vdW-DF2 missed our pass mark (0.2 eV and 25%, with differences under 50% off and 85% right in sign). Trends between faces are barely tested. No measured case had a halogen, a precursor or a large ligand, or was on Mo or a compound.", "That check is of clean faces. Among spectators only two values were checked, water's binding among O on Ru and CO's barrier to burning among O on Rh (with 0.44 of a layer, against the measured 0.5), and the mean absolute error was 0.18 eV (20% of the mean size) in rev-vdW-DF2, 0.33 (37%) in r²SCAN+rVV10, 0.18 (21%) in optB88-vdW and 0.27 (30%) in RPBE. These are too few for a pass.", "A lower arrangement may exist. A fragment that is no step's reactant has seldom had such a start.", "Of 161 random states and tops on covered faces, a search twice as long from another seed found one lower by over 0.1 eV for 29 (18%), by 1.12 eV at most, and only a higher one for 25. It found one for 1 of the 2 that had none.", "In 14 random cases with no spin in the narrower cells, VASP's r²SCAN+rVV10 gave the saddles' heights over their two ends within 0.008 eV of this program's on average (1.0% of their mean size), and 0.04 eV at worst."], "search": "The learned potential PET-MAD relaxed 69 starts, and then 32 changes to the lowest. Some were set aside, as it bonded to a spectator (4 starts). Another learned potential relaxed the lowest again. DFT relaxed 4 of the proposed structures.", "reaction": "2 H2O(g) + CH4(g) → HCOO* + 3.5 H2(g)", "its_energy_eV": {"covered": {"rev-vdW-DF2": 1.09, "r²SCAN+rVV10": 1.07, "optB88-vdW": 0.91, "RPBE": 2.31, "range": "1.40 eV, 104% of their mean size (0.18 eV without RPBE)", "signs": "agree"}, "clean": {"rev-vdW-DF2": 1.11, "r²SCAN+rVV10": 1.13, "optB88-vdW": 0.99, "RPBE": 2.03}}, "rise_from_the_clean_face_eV": {"rev-vdW-DF2": -0.02, "r²SCAN+rVV10": -0.06, "optB88-vdW": -0.08, "RPBE": 0.28, "range": "0.36 eV, 327% of their mean size (0.06 eV without RPBE)", "signs": "differ, but only by RPBE's"}, "in_rev-vdW-DF2": {"bonded": "O to 1 Ir (×2)", "bonded_on_the_clean_face": "O to 1 Ir (×2)", "bonds_to_the_slab_Å": {"O1–Ir(s)": [2.08], "O4–Ir(s)": [2.08]}, "own_bonds_Å": {"O1–C2": 1.27, "C2–H3": 1.1, "C2–O4": 1.27}, "bader_charge_e": -0.42, "bader_charges_e": {"O1": -1.06, "C2": 1.57, "H3": 0.12, "O4": -1.05}, "work_function_eV": {"the_layer_alone": 6.14, "with_it": 5.94}, "wavenumbers_cm-1": "135 161 200 349 367 395 751 950 1286 1322 1476 2994", "to_the_nearest_spectators_Å": ["O1–H(l) 2.31", "C2–O(l) 2.80", "O1–O(l) 3.14"], "structure_Å": "O1 0.00 0.00 2.00; C2 -0.60 0.98 2.55; H3 -0.58 0.99 3.66; O4 -1.20 1.94 2.00; Ir(s) 0.09 -0.23 -0.07; Ir(s) -1.29 2.15 -0.07; H(l) -1.17 -1.90 2.57; O(l) 1.58 2.59 1.82; O(l) 1.99 -2.43 1.85"}, "notes": ["Some of the clean face's values are from a cell of another width."], "run_times": ["a search for a fragment's layers with the learned potential PET-MAD (234 atoms): 5,997 s on 16 vCPUs (AMD EPYC).", "anneals by molecular dynamics, and relaxations with a learned potential, and not DFT (192 atoms): 169 s on one shared H100.", "relaxations with a learned potential, and not DFT, 2 runs (192 to 196 atoms): 2 to 3 s each on one shared H100.", "rev-vdW-DF2 relaxation of a slab in our DFT code, 8 runs (192 to 196 atoms): 476 to 942 s each on 16 vCPUs (AMD EPYC, Intel Xeon).", "a run of our DFT code that needed more memory, 3 runs (192 to 196 atoms): 365 to 481 s each on 16 vCPUs (AMD EPYC).", "a run of our DFT code that needed more memory (192 atoms): 1,212 s on 32 vCPUs (AMD EPYC).", "rev-vdW-DF2 single point on a slab in our DFT code, with a search for lower electronic states (192 atoms): 1,584 s on 60 vCPUs (Intel Xeon).", "a search for a fragment's poses with the learned potential PET-MAD (154 atoms): 1,122 s on 16 vCPUs (Intel Xeon).", "a search for a fragment's poses among spectators with the learned potential PET-MAD (196 atoms): 1,206 s on 16 vCPUs (AMD EPYC).", "rev-vdW-DF2 single point on a slab in our DFT code, with a search for lower electronic states, 2 runs (192 to 196 atoms): 1,058 to 1,171 s each on 32 vCPUs (AMD EPYC, Intel Xeon).", "r²SCAN+rVV10 single point on a slab in our DFT code, with a search for lower electronic states, 2 runs (192 to 196 atoms): 851 to 1,039 s each on 16 vCPUs (AMD EPYC).", "optB88-vdW single point on a slab in our DFT code, with a search for lower electronic states, 2 runs (192 to 196 atoms): 241 to 357 s each on 16 vCPUs (AMD EPYC).", "RPBE single point on a slab in our DFT code, with a search for lower electronic states, 2 runs (192 to 196 atoms): 208 to 304 s each on 16 vCPUs (AMD EPYC).", "rev-vdW-DF2 single point on a slab in our DFT code, with a search for lower electronic states (192 atoms): 203 s on 16 vCPUs (AMD EPYC).", "rev-vdW-DF2 force constants of an adsorbate by finite differences in our DFT code (196 atoms): 2,494 s on 16 vCPUs (Intel Xeon)."]}